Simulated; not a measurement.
{"formula": "Ba2V3F12", "space_group": "P-1", "property": "magnetic ground state among collinear orders", "method": {"name": "r²SCAN+U (U = 1 eV on V)", "program": "dft", "known_error": "On oxides and halides with a U in our tests, it told rightly whether a magnet has a net moment or is an antiferromagnet in 158 of 184, missed measured ordered moments by 0.3 μB on average, and gave an order to 10 of 11 that really have none. Its competing phases and elements may have used one too. Put on one zero, their energies agreed within 0.13 meV per atom in nine of ten, but about one magnetic run in fifty ended in another state."}, "notes": ["The moments are spins alone, and a site's is that within a sphere whose radius is about 0.4 of its atom's shortest bond.", "A label such as V1 counts that element's sites, in the structure's order.", "In our tests on five chlorides and bromides, the gap in r²SCAN with a U was up to 1.5 eV too narrow. We have tested no fluoride, whose gap may be several eV too narrow."], "caution": "Some of these results are doubtful; see the notes after them.", "values": {"magnetic_order": "ferromagnetic", "kind_of_order_is_decided_in_this_method": false, "net_moment_μB_per_formula_unit": 7.0, "magnetisation_T": 0.35, "site_moments_μB": {"V1": 1.56, "V2": 1.87}, "list_of_orders": [{"order": "parallel spins", "energy_meV_per_magnetic_atom": 0}, {"order": "spins opposed in none of the V2–V2 pairs at 3.05 Å, none of the V1–V2 pairs at 3.57 Å, none at 3.59 Å and all at 5.69 Å", "energy_meV_per_magnetic_atom": 0.1}, {"order": "spins opposed in none of the V2–V2 pairs at 3.05 Å, all of the V1–V2 pairs at 3.57 Å, none at 3.59 Å and all at 5.69 Å", "energy_meV_per_magnetic_atom": 1.3}, {"order": "spins opposed in all of the V2–V2 pairs at 3.05 Å, none of the V1–V2 pairs at 3.57 Å, none at 3.59 Å and none at 5.69 Å", "energy_meV_per_magnetic_atom": 21}]}, "structure": {"cell": {"a": 5.351, "b": 6.964, "c": 7.545, "alpha": 63.71, "beta": 69.87, "gamma": 73.81}, "sites": [["Ba", "2i", 0.2088, 0.2938, 0.2597], ["V", "1a", 0, 0, 0], ["V", "2i", 0.441, 0.7218, 0.3348], ["F", "2i", 0.0252, 0.7162, 0.012], ["F", "2i", 0.0943, 0.8849, 0.2576], ["F", "2i", 0.2502, 0.4643, 0.5417], ["F", "2i", 0.3051, 0.8495, 0.5419], ["F", "2i", 0.3869, 0.0118, 0.8483], ["F", "2i", 0.4774, 0.4125, 0.862]], "relaxed_in": "r²SCAN+U (U = 1 eV on V)", "starting_structure": "a guess, made by putting other elements into another crystal's structure, and relaxing or resizing it with learned potentials"}, "ground_state": {"method": "r²SCAN+U", "program": "dft", "energy_above_hull_meV_per_atom": 10}, "notes_on_the_results": {"notes": ["By their coarse meshes of k-points, the list's energies can be several meV off.", "The magnetic order is undecided, since the lowest states are too close to rank with confidence. One of them has opposed spins and no net moment, and the values are for another.", "This is the lowest state found from 19 collinear starts. The list's distances and energies, per V, are from rougher runs with fewer k-points, on the structure relaxed from parallel spins. With the full k-points, and relaxed only where that promised a gain, the best other state lies 0.1 meV per V higher. The list leaves out further states, from +1.3 up.", "The electrons with a U may settle in several states, and this is the lowest that a search found in this cell."]}}